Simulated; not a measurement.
{"formula": "Pt2SnS6", "space_group": "C2/m", "property": "point defect", "of": {"defect": "interstitial Pt"}, "method": {"name": "r²SCAN+rVV10 supercell at one k-point, searched from several starting structures in PBEsol, corrected for its size, and set against HSE06's band edges", "program": "VASP 6.6.1, with our DFT code for the band edges and the permittivity, and pydefect 0.10.1 for the correction"}, "notes": ["Charges from +4 to −2 were calculated, in a supercell of 54 atoms whose images lie 10.7 Å apart. There, at one mean-value k-point, away from Γ, VASP relaxed 26 defect structures with PBEsol, and then, with r²SCAN+rVV10, the best at each charge that the defect held. A relaxation stops, often at its first step in the second functional, once it is predicted to gain under 4 meV more in the first or 8 meV in the second, and that gain is counted. One that runs out of steps may have up to 50 meV left. The size correction (after Kumagai and Oba) uses a static permittivity of 6.4 to 16.0 by axis.", "The remaining notes are on the crystal's structure and ground state.", "The gap in r²SCAN+rVV10 is typically 20 to 30% too narrow, by our tests."], "structure": {"cell": {"a": 11.417, "b": 3.579, "c": 9.937, "beta": 113.78}, "sites": [["Pt", "4i", 0.3312, 0, 0.6641], ["Sn", "2a", 0, 0, 0], ["S", "4i", 0.0165, 0, 0.2647], ["S", "4i", 0.3206, 0, 0.42], ["S", "4i", 0.3257, 0, 0.9016]], "relaxed_in": "r²SCAN+rVV10", "starting_structure": "a calculated one from the Alexandria database"}, "values": {"host_band_gap_eV": 1.93, "stable_charges": [2, 0], "further_charges_may_be_stable": true, "transition_levels": [{"charges": "+2/0", "above_valence_band_eV": 0.97, "below_conduction_band_eV": 0.96}], "formation_energy_with_fermi_level_at_valence_band_top_eV": {"+3": null, "+2": -0.03, "+1": 0.96, "0": 1.92, "-1": 3.95}, "formation_energy_with_fermi_level_in_mid_gap_eV": 1.9, "growth_for_these_energies": {"favours_the_defect": "most", "chemical_potentials_from_elements_at_0_K_eV": {"Pt": -0.72}, "in_equilibrium_with": ["solid PtSn₂S₆ from our own calculations", "solid PtS from the Materials Project"]}, "opposite_growth": {"chemical_potentials_from_elements_at_0_K_eV": {"Pt": -1.35}, "in_equilibrium_with": ["elemental S", "solid PtSn₂S₆ from our own calculations"], "adds_to_formation_energy_eV": 0.62}, "capture_of_a_carrier": {"charge_before": 1, "captures": "electron", "zero_phonon_line_eV": 0.97, "relaxation_energy_eV": 0.25, "mean_phonon_energy_meV": null, "huang_rhys_factor": null, "classical_barrier_to_nonradiative_capture_eV": null, "emission_peak_if_radiative_eV": 0.71, "emission_width_at_300_K_eV": 0.27}}, "ground_state": {"method": "r²SCAN+rVV10", "program": "our DFT code", "energy_above_hull_meV_per_atom": 0, "magnetic_order": "none"}, "notes_on_the_results": {"notes": ["Aligned by the mean electrostatic potential, HSE06's valence-band top lies 0.27 eV below r²SCAN+rVV10's, and its conduction-band bottom 0.26 eV above r²SCAN+rVV10's, whose gap is 1.40 eV with the supercell's settings. These values leave out spin–orbit coupling, which widens the ground state's gap by 0.02 eV. Unless it is said below, a deep level stays put while those edges move, so its depth changes by that edge's shift.", "The level (+2/0) takes more than one electron at once, but there the charge +1 lies 0.01 eV higher, so near that a negative U isn't shown. No negative state was found to be stable in the gap (though the crossing (0/−1) lies only 0.10 eV inside the conduction band).", "At a charge of +2, it has 6 S at 2.37 to 2.42 Å, and one Sn atom has moved 3.5 Å away from it. At a charge of 0, it has 6 S at 2.36 to 2.61 Å.", "From its element at 0 K, whatever else that would form, it costs 0.72 eV less.", "At a charge of +1 the defect can capture an electron from the conduction-band bottom, which frees 0.97 eV. The atoms then rearrange, by 50.0 amu^½ Å in mass-weighted distance, and give 0.25 eV to phonons, so the emission peaks at 0.71 eV. Of that relaxation, 0.03 eV is the correction for the cell's size, mostly for the ions' polarisation beyond it. The motion and its forces are only those within the cell. An atom moves by 1.5 Å or more, so that distance is too long if a like site lies nearer. By the forces that set off that motion, the phonons' mean energy is 17 meV, and so the Huang–Rhys factor is 15. That makes the band 0.16 eV wide at half its height in the cold, and 0.27 eV at 300 K. The two states' parabolas cross 0.50 eV up, which is the classical barrier to capture without light. Any error in HSE06's gap passes into these energies. This capture is at the level (+1/0), 0.96 eV above the valence-band top and 0.97 eV below the conduction-band bottom. That isn't among the levels above, since the state at a charge of +1 misses being stable by 0.01 eV where it comes nearest. In that state, with one unpaired electron and 59% of the atoms' spin on two Pt and one S, it has 6 S at 2.38 to 2.78 Å. One pair of parabolas doesn't describe so long a move, so the phonons' energy, the Huang–Rhys factor and the barrier can't be trusted. This isn't the light of a transition within Pt's own d or f shells, which wasn't calculated. In our tests in GaN, this method's emission peaks were 0.15 to 0.9 eV too low.", "Where Pt has a partly filled d or f shell, its levels are less sure, since r²SCAN misplaces such a shell. At charges of +4, +2 and 0, six of the structures began with this Pt exchanged with a nearby Sn. Low-lying results were relaxed at neighbouring charges too. The promising ones were relaxed with r²SCAN+rVV10 too, and were to count only where they lay over 0.05 eV below the best other structure. In VASP's runs with r²SCAN+rVV10, those led to a lower structure than the rest of the search did, by 0.24 eV at +2. At +2 this Pt has taken the place of one Sn, and lies 0.17 Å from that site. So the defect is there really Pt on Sn's site, with an interstitial Sn 3.64 Å away. At +2 that Sn has 6 S at 2.62 to 2.74 Å. No barrier between the forms was calculated, so a higher one may persist, with other levels. Not every stable charge has that form, and a level between two forms holds only in equilibrium, since the atoms have to change places. Once this Pt has the site of one Sn, and that atom lies about 3.9 Å away or more, the two are taken as separate defects, and aren't counted here. Those may together cost less.", "With the Fermi level near enough to the valence-band top its energy may be below zero, and if so it would form until it had pushed the Fermi level back.", "At a charge of +3 and −1, where it isn't stable, the last carriers may be the band's own, which only so small a cell holds near the defect. Each charge's spin was chosen at a k-point that splits degenerate levels, and in PBEsol unless another came close there, so a higher one may be the true one. Only its likeliest places were calculated, so a lower one may have been missed. Only the nearest neighbours are listed, so longer bonds may be left out.", "At one or more charges, the potentials at the distant atoms, on which the correction for the supercell's size is aligned, disagree among themselves. So that correction is unusually uncertain there, and the values that it's likeliest to spoil aren't given."], "on_the_method": {"known_error": "This sort of defect wasn't checked systematically, but donors' levels deeper than 0.1 eV were 0.4 eV from measured ones on average, and anion vacancies' 0.6 eV; formation energies were 0.5 eV off for Schottky and Frenkel pairs, nearly all in halides, and a like calculation of neutral oxygen vacancies was 0.8 eV off."}}, "run_times": {"this_property": ["Our DFT code, r²SCAN single point, 2 runs (9 atoms): 9 s (54 k-points) and 17 s (240 k-points) on 4 vCPUs (AMD EPYC).", "Our DFT code, r²SCAN single point with band energies, 4 runs (9 atoms, 54 k-points): from 10 s (bands at 15 k-points) to 17 s (bands at 103 k-points) on 4 vCPUs (AMD EPYC), summing to 50 s.", "Our DFT code, HSE06 single point with band energies (9 atoms, 120 k-points, bands at 8 k-points): 2.9 min on 16 vCPUs (Intel Xeon).", "Our DFT code, r²SCAN single point with band energies (9 atoms, 135 k-points, bands at 4 k-points): 14 s on 4 vCPUs (Intel Xeon).", "Our DFT code, r²SCAN DFPT Γ-point phonons, permittivity and Born charges with their ground state (9 atoms, 120 k-points, further k-points of its own for the field's response): 1.8 min on 16 vCPUs (Intel Xeon).", "pydefect, finite-size charge corrections, 28 runs: 2 to 6 s each on 4 vCPUs, summing to 85 s.", "Its runs, timed or not, include those on the perfect crystal, and any on an element, but not those behind its hull of competing phases."]}}